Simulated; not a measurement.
{"formula": "Co6Sn4B", "space_group": "P6_3/mmc", "property": "Mössbauer parameters", "of": {"nucleus": "119Sn"}, "method": {"name": "r²SCAN", "program": "dft", "known_error": "In our tests its isomer shifts missed 27 measured ones by 0.12 mm/s on average, and its splittings were typically a quarter off, and too large for tin(II)."}, "notes": ["The parameters are for atoms at rest. Velocities are for the γ ray of 23.87 keV. The splitting has the sign of eQVzz, for the excited level's tabulated quadrupole moment Q of −132 mb (Stone, IAEA, INDC(NDS)-0833, 2021). A site's number counts its element's sites in the structure's order.", "The hyperfine field rests on the calculated magnetic order, leaves out its orbital and dipolar parts, and isn't given as a value. At Sb in Pd₂MnSb it was 15% too large (Phys. Rev. C 13, OSTI 7362589).", "The isomer shift is against CaSnO₃ or SnO₂, from the density at the nucleus by a straight line that is fitted to the measured shifts of 27 sites. How well it ranks similar crystals hasn't been tested.", "Spin–orbit coupling is left out, which can move the gradients at and beside Sn. In our tests it moved some heavy elements' by next to nothing, and Bi's in Bi₂Se₃ by over half.", "The gradients are those of the magnetic state, whose order, uneven filling of the orbitals or slight distortion can give a site a gradient or an asymmetry that the structure's symmetry forbids.", "The remaining notes are on the crystal's structure and ground state.", "r²SCAN puts the magnetic metals Cr, Fe and Co too low in energy beside many of their compounds, so one that has been made can seem unstable, most of all where that element is among its competing phases. r²SCAN puts grey tin, the reference for Sn, about 0.1 eV per atom too far below white tin, the metal (against the real difference in Mehl et al., arXiv:2010.07168). So a metal's formation energy can be about 0.1 eV too high for each Sn atom, as our fit to measured intermetallics also finds, with a wide scatter. That changes its energy above the hull only where elemental Sn is a competing phase."], "caution": "The crystal's structure or ground state is in some doubt; see the notes after the results.", "values": {"sites": {"Sn1": {"isomer_shift_mm_per_s": 1.69, "quadrupole_splitting_mm_per_s": 1.72, "Vzz_1e21_V_per_m2": -20.8, "asymmetry": 0.09, "Vzz_axis": "along c", "contact_hyperfine_field_T": null}, "Sn2": {"isomer_shift_mm_per_s": 1.64, "quadrupole_splitting_mm_per_s": 2.08, "Vzz_1e21_V_per_m2": -25.1, "asymmetry": 0.03, "Vzz_axis": "along c", "contact_hyperfine_field_T": null}, "Sn3": {"isomer_shift_mm_per_s": 1.58, "quadrupole_splitting_mm_per_s": -1.25, "Vzz_1e21_V_per_m2": 15.1, "asymmetry": 0.02, "Vzz_axis": "along c", "contact_hyperfine_field_T": null}}, "mean_isomer_shift_mm_per_s": 1.62}, "structure": {"cell": {"a": 5.27, "c": 13.141}, "sites": [["Co", "12k", 0.1683, 0.3366, 0.0897], ["Sn", "2b", 0, 0, 0.25], ["Sn", "2c", "1/3", "2/3", 0.25], ["Sn", "4f", "1/3", "2/3", 0.579], ["B", "2a", 0, 0, 0]], "relaxed_in": "r²SCAN", "starting_structure": "a guess, made by putting other elements into another crystal's structure, and relaxing or resizing it with learned potentials"}, "ground_state": {"method": "r²SCAN", "program": "dft", "energy_above_hull_meV_per_atom": 71, "magnetic_order": "antiferromagnetic"}, "notes_on_the_results": {"notes": ["At Sn1 the calculation gives a contact hyperfine field of zero.", "At Sn2 the calculation gives a contact hyperfine field of zero.", "At Sn3 the calculation gives a contact hyperfine field of size 4.8 T.", "By Löwdin's projections, Sn1's valence shell holds 1.42 s and 2.73 p electrons, of which the p orbital along the axis of Vzz holds 1.05 electrons, and the two across it 0.84 each on average; Sn2's valence shell holds 1.39 s and 2.87 p electrons, of which the p orbital along the axis of Vzz holds 1.15 electrons, and the two across it 0.86 each on average; Sn3's valence shell holds 1.45 s and 2.80 p electrons, of which the p orbital along the axis of Vzz holds 0.84 electrons, and the two across it 0.98 each on average. These counts move charge from anions to cations, so they compare only between sites with like neighbours, and to about 0.03 electron. In our tests such counts followed large changes of a gradient, but not always those of about 10%. In a few test crystals an s electron was worth about +3.6 mm/s of shift, and a p electron −0.4.", "The remaining notes are on the crystal's structure and ground state.", "DFT often gives a metal weak moments that the real one lacks, so this one's may not be real."]}, "run_times": {"this_property": ["r²SCAN single point with electric field gradients, 2 runs (44 atoms, spin-polarised): 2.8 min (96 k-points) and 5.0 min (168 k-points) on 16 vCPUs (AMD EPYC).", "r²SCAN single point (44 atoms, 200 k-points, spin-polarised): 9.8 min on 16 vCPUs (AMD EPYC).", "Together these used 4.7 vCPU-hours."]}}